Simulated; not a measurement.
{"formula": "CrRuPt2", "space_group": "P4/mmm", "property": "relaxed structure and formation energy", "method": {"name": "r²SCAN", "program": "dft", "known_error": "On magnetic metals in our tests, it missed measured formation enthalpies by 0.08 eV per atom and volumes by 2% on average. Its competing phases and elements may have used any of our builds. Put on one zero, their energies agreed within 0.13 meV per atom in nine of ten, but about one magnetic run in fifty ended in another state."}, "notes": ["A learned potential took the relaxation's first steps, and DFT finished it. No distortion of lower symmetry was looked for, except any that an order of spins or orbitals brings, so the crystal may be unstable against one.", "The values with spin–orbit coupling rest on a further run, with no atom moved and the spins started along c. All the others leave it out.", "The hull is built from a list of measured and predicted phases of these elements, in the same method. Most of those were relaxed by a learned potential and then loosely by DFT, which in a few left the potential's cell as it was.", "In our tests the cohesive energies of 22 transition metals missed by 0.4 eV per atom on average, and a compound carries its elements' errors in proportion.", "The states at the Fermi level are averaged over about 0.1 eV.", "The formation energy is relative to antiferromagnetic bcc Cr, hcp Ru and fcc Pt.", "Our list of phases has no other structure of this formula, so none was compared.", "r²SCAN puts the magnetic metals Cr, Fe and Co too low in energy beside many of their compounds, so one that has been made can seem unstable, most of all where that element is among its competing phases. In our tests, the formation energies of CoSb, Co₂P, Zr₂Co, HfCo₂, FeGe, FeSi and Cr₃Si lay about 0.1 to 0.2 eV per atom above measured ones, but those of Pt's alloys with Cr or Fe (CrPt₃, FePt, FePt₃ and Fe₃Pt) lay about as far below.", "The magnetic orders were compared without spin–orbit coupling, which is strong on Ru, and can change which is lowest.", "r²SCAN can give a metal moments that are too large, or that the real one lacks, and can choose the wrong order."], "structure": {"cell": {"a": 3.838, "c": 3.878}, "sites": [["Cr", "1a", 0, 0, 0], ["Ru", "1c", 0.5, 0.5, 0], ["Pt", "2e", 0, 0.5, 0.5]], "relaxed_in": "r²SCAN", "before_relaxation": {"source": "a calculated one from the Alexandria database", "space_group": "P4/mmm", "cell": {"a": 3.838, "c": 3.918}, "sites": [["Cr", "1a", 0, 0, 0], ["Ru", "1c", 0.5, 0.5, 0], ["Pt", "2e", 0, 0.5, 0.5]]}}, "values": {"formation_energy_eV_per_atom": -0.184, "energy_above_hull_meV_per_atom": 126, "cohesive_energy_eV_per_atom": 5.47, "band_gap_eV": 0.0, "states_at_fermi_level_per_eV_per_atom": 1.02, "unenhanced_sommerfeld_coefficient_mJ_per_K2_per_mol_of_atoms": 2.4, "density_g_per_cm3": 15.79, "volume_Å3_per_atom": 14.28, "magnetic_order": "ferrimagnetic", "kind_of_order_is_decided_in_this_method": true, "net_moment_μB_per_formula_unit": 1.65, "formation_energy_with_spin_orbit_eV_per_atom": -0.183, "band_gap_with_spin_orbit_eV": 0.0, "states_at_fermi_level_with_spin_orbit_per_eV_per_atom": 1.01, "dimensions_of_bonding": 3, "is_polar": false, "nearest_neighbours_Å": {"Cr–Ru": 2.71, "Pt–Pt": 2.71}, "neighbours": {"Cr": "4 Ru at 2.71 Å and 8 Pt at 2.73 Å [cuboctahedron]", "Ru": "4 Cr at 2.71 Å and 8 Pt at 2.73 Å [cuboctahedron]", "Pt": "4 Pt at 2.71 Å, 4 Cr at 2.73 Å and 4 Ru at 2.73 Å [cuboctahedron]"}, "shortest_distances_of_other_pairs_Å": {"Cr–Cr": 3.84, "Ru–Ru": 3.84}, "lowest_mixture_of_other_formulas": [{"formula": "CrPt2", "space_group": "I4/mmm", "share_of_atoms": 0.75, "formation_energy_eV_per_atom": -0.413, "structure_is_from": "our own calculations"}, {"formula": "Ru", "share_of_atoms": 0.25}], "energy_above_that_mixture_meV_per_atom": 126}, "run_times": {"relaxation_and_ground_state": ["The learned potential PET-OMat, first guess at the structure, which DFT may not use (4 atoms): 8 s on 4 vCPUs (AMD EPYC).", "r²SCAN single point, 2 runs (4 atoms, spin-polarised): 8 s (150 k-points) and 17 s (700 k-points, light settings) on 4 vCPUs (AMD EPYC).", "r²SCAN relaxation (4 atoms, 640 k-points, spin-polarised, 6 steps): 15 s on 4 vCPUs (AMD EPYC).", "r²SCAN relaxation, 6 runs (spin-polarised): from 10 s (8 atoms, 7×7×7 k-mesh, 4 steps) to 34 s (16 atoms, 392 k-points, 5 steps) on 16 vCPUs (AMD EPYC), summing to 1.7 min.", "r²SCAN single point, 11 runs: from 6 s (4 atoms, 700 k-points, light settings) to 36 s (16 atoms, 200 k-points, spin-polarised, light settings) on 4 vCPUs (AMD EPYC), summing to 2.6 min.", "r²SCAN single point (16 atoms, 392 k-points, spin-polarised): 19 s on 16 vCPUs (AMD EPYC).", "r²SCAN single point with band energies (4 atoms, 3,456 k-points, bands at 333 k-points, spin-polarised): 14 s on 16 vCPUs (AMD EPYC).", "r²SCAN single point with density of states (4 atoms, 2,662 k-points, spin-polarised): 32 s on 4 vCPUs (AMD EPYC).", "r²SCAN+SOC single point with density of states (4 atoms, 2,662 k-points): 25 s on 16 vCPUs (Intel Xeon).", "Together these used 59 vCPU-minutes."]}}